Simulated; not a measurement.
{"formula": "TaNi3", "space_group": "P2_1/m", "property": "relaxed structure and ground state", "method": {"name": "PBEsol", "program": "VASP 6.6.1", "in_general": "The crystal is relaxed with density functional theory in VASP, a plane-wave PAW code, using PBEsol, a GGA functional, with spin. DFT starts from a learned potential's guess (PET-MAD or PET-OMat) where that lies near the starting structure, and from the starting structure too where the guess goes far. A few collinear magnetic orders are tried wherever a moment survives, and the relaxation keeps the starting symmetry unless such an order lowers it. All this is at 0 K, for perfectly ordered crystals, without zero-point energy, spin–orbit coupling, a Hubbard U or long-range dispersion forces. VASP gives the energies, forces and stresses, and our own optimiser moves the atoms and the cell, with the stress corrected for the finite cutoff."}, "structure": {"cell": {"a": 4.486, "b": 5.061, "c": 8.536, "beta": 100.82}, "sites": [["Ta", "2e", 0.1127, 0.25, 0.378], ["Ta", "2e", 0.2899, 0.25, 0.8727], ["Ni", "2e", 0.7012, 0.25, 0.1266], ["Ni", "2e", 0.8664, 0.25, 0.6241], ["Ni", "4f", 0.2053, 0.0013, 0.1233], ["Ni", "4f", 0.3857, 0.5024, 0.6266]], "relaxed_in": "PBEsol", "starting_structure": "a calculated one from the Materials Project", "before_relaxation": {"space_group": "P2_1/m", "cell": {"a": 4.5, "b": 5.078, "c": 8.564, "beta": 100.88}, "sites": [["Ta", "2e", 0.1125, 0.25, 0.3782], ["Ta", "2e", 0.2895, 0.25, 0.8725], ["Ni", "2e", 0.7021, 0.25, 0.1266], ["Ni", "2e", 0.8658, 0.25, 0.6238], ["Ni", "4f", 0.2058, 0.0013, 0.1232], ["Ni", "4f", 0.3859, 0.5026, 0.6267]]}}, "values": {"volume_Å3_per_atom": 11.9, "density_g_per_cm3": 12.46, "formation_energy_eV_per_atom": -0.389, "band_gap_eV": 0.0, "magnetic_order": "none"}, "notes_on_the_results": {"notes": ["Relaxed TaNi₃: space group P2_1/m, 16 atoms in the primitive cell, 11.90 Å³ per atom, 12.46 g/cm³", "Neighbours: Ta1 has 12 Ni at 2.53 to 2.61 Å [anticuboctahedron]. Ta2 has 12 Ni at 2.53 to 2.59 Å [cuboctahedron]. Ni1 has 4 Ta (2 at 2.53, 1 at 2.55 and 1 at 2.57 Å) and 8 Ni at 2.54 to 2.59 Å [cuboctahedron]. Ni2 has 8 Ni at 2.51 to 2.65 Å and 4 Ta (2 at 2.53, 1 at 2.55 and 1 at 2.57 Å) [anticuboctahedron]. Ni3 has 8 Ni at 2.52 to 2.59 Å and 4 Ta (2 at 2.57, 1 at 2.59 and 1 at 2.61 Å) [cuboctahedron]. Ni4 has 8 Ni at 2.51 to 2.65 Å and 4 Ta (2 at 2.56 and 2 at 2.58 Å) [anticuboctahedron]. The shortest Ta–Ta distance is 3.54 Å.", "Formation energy: −0.389 eV per atom, from bcc Ta (space group Im-3m) and ferromagnetic fcc Ni (space group Fm-3m).", "Magnetism: no moments. No lower state came from starting with parallel spins.", "Band gap (PBEsol): none, so it is a metal. The density of states at the Fermi level, averaged over about 0.1 eV, is 0.47 per eV per atom."]}, "run_times": {"this_calculation": ["VASP, PBEsol single point, 4 runs (16 atoms): from 2.6 min (120 k-points, light settings) to 7.9 min (270 k-points) on 32 vCPUs, summing to 16 min.", "The learned potential PET-OMat, finite-difference Hessian to precondition DFT's relaxation (16 atoms): 11 s on 4 vCPUs (AMD EPYC).", "VASP, PBEsol relaxation (16 atoms, 108 k-points, 3 steps): 9.4 min on 32 vCPUs (AMD EPYC).", "VASP, PBEsol single point with band energies (16 atoms, 270 k-points, bands at 198 k-points): 20 min on 32 vCPUs (AMD EPYC).", "Together these used 24 vCPU-hours."]}}